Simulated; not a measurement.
{"material": "amorphous SiO₂/largely crystalline HfO₂ with an oxide layer of 75% Ge and 25% Mg", "family": "dipole layers between amorphous silica and largely crystalline hafnia", "design": {"dopant": "Mg", "codopant": "Ge", "share": 75}, "added_cations_1e14_per_cm2": {"Ge": 5.44, "Mg": 1.81}, "method": "Learned potentials made this structure. NEP89 quenched the two films, and PET-MAD relaxed them, and then, with every mass set to 25 u, melted the middle of the stack at 5000 K, held it at 3200 K for 4.5 ps, cooled it to 1400 K in 9 ps and then to 100 K, and relaxed it. r²SCAN at 500 eV (PAW, Γ point, dipole correction) then relaxed it for up to 12 steps, towards 0.12 eV/Å. Atoms tagged 0 stayed where the potentials put them, and those tagged 2 moved as one body. The undoped stacks' and crystalline oxides' values were calculated beforehand in the DFT code, with the same PAW files. A threshold shift is the vacuum step of a blank, which is the same stack with a layer of HfO₂, less this stack's.", "check_against_measurements": "This method missed its check: for six elements, differences between mean shifts were 0.32 V off, where 0.25 was allowed and predicting no change gives 0.44. That supports a large change's direction, and not its size. The other quantities are unchecked. No measured shift was compared for Ge.", "limits": "There is no silicon channel, gate metal or fixed charge, and the layer was put at the interface by hand. The potentials have no explicit long-range electrostatics. PET-MAD's energies favour large dipoles more than r²SCAN's do, so it probably exaggerates differences between layers. The slab's free faces can set its gap. The melt's height is fixed by an assumed volume for each oxide, which the added thickness mostly repeats.", "note": "This is one small glass. Its step scatters from glass to glass by 0.6 to 1.2 V, depending on the layer, so only the mean of many is a prediction. A state's shares are as the DFT code divides it among the atoms, and another division would give other shares.", "zero_of_the_shifts": "The blank only adds HfO₂ to HfO₂, which should shift nothing, yet its vacuum step lies 0.26 ± 0.05 V from that of the stack with no layer, for an unknown cause. So the zero of these shifts is unsure by about that much, and those from the blank were mostly more negative than the measured ones. This layer's mean shift is negative from the blank and positive from the stack with no layer, so the calculation doesn't show which way it moves a threshold.", "threshold_shift_of_all_cells_V": {"mean": -0.193, "standard_error": 0.07, "cells": 127, "mean_from_the_stack_with_no_layer": 0.063}, "r2SCAN": {"vacuum_step_hafnia_less_silica_eV": -2.297, "slab_gap_eV": 3.642, "highest_filled_state_shares": {"Si": 0.04, "O": 0.94, "Hf": 0.0, "Mg": 0.01, "Ge": 0.0}, "lowest_empty_state_shares": {"Si": 0.01, "O": 0.43, "Hf": 0.49, "Mg": 0.01, "Ge": 0.07}, "threshold_shift_V": 0.215, "largest_force_left_eV_per_angstrom": 0.083, "dopants": {"Ge": {"effective_coordination_number": 4.02, "oxygen_bond_angstrom": 1.759, "share_of_its_oxygens_on_Si": 0.32, "share_of_its_oxygens_on_Hf": 0.55}, "Mg": {"effective_coordination_number": 4.51, "oxygen_bond_angstrom": 2.003, "share_of_its_oxygens_on_Si": 0.3, "share_of_its_oxygens_on_Hf": 0.7}}, "Si_O_Si_bridges": 41, "oxygens_on_one_Si": 14, "O_O_bonds": 0}, "structure_from_the_learned_potentials": {"cell_angstrom": [10.5, 10.5, 29.0], "elements": "Si Si Si O O Si O Si O O O O O Si O Si O Si O O O Si O O Si O O O O O Si Si Si O Si Si O Si O O O O Si O Si O O O O O Si Si O O O Si Si O O O Si O O Si O O O O O O O O Hf O O O Hf O O O O O O O O O O O Hf Hf O O O O Hf O Hf Hf Hf Hf Hf O O O O Hf O Hf O Hf Hf O O O O Hf O O Hf O Hf Hf Hf O O Hf Hf O Hf Hf O O O O Hf O O O O O O O O O O O O Mg Ge Ge Ge O O O O O Mg O O O O Ge Ge Ge O O", "tags": "1000001001111010101000100000111111001100000110100011111111101111011010001222122122122221111112211121212112121222112111222112211122122121112212211111111111111111111111", "positions_angstrom": [[3.99, 6.755, 12.098], [4.351, 6.326, 8.909], [2.448, 8.462, 8.06], [2.838, 4.144, 6.22], [7.627, 9.33, 5.362], [5.653, 1.527, 7.809], [5.03, 0.894, 9.138], [7.677, 0.293, 6.056], [6.146, 0.677, 6.49], [0.455, 6.241, 14.251], [7.616, 8.336, 11.83], [3.948, 6.46, 10.503], [4.919, 8.024, 12.602], [7.079, 5.138, 6.162], [9.078, 1.191, 9.78], [1.261, 4.443, 6.47], [0.743, 5.913, 10.128], [0.442, 7.311, 6.41], [4.243, 9.805, 10.965], [1.574, 8.473, 6.676], [0.241, 3.421, 5.668], [9.214, 2.897, 5.985], [8.461, 7.079, 14.696], [8.537, 1.519, 5.326], [8.112, 7.9, 5.992], [5.745, 7.101, 8.75], [7.882, 7.853, 7.613], [10.353, 6.924, 7.861], [9.821, 3.678, 10.183], [0.162, 2.195, 14.833], [0.295, 7.289, 9.404], [8.578, 7.317, 11.166], [9.284, 1.131, 18.892], [9.28, 6.349, 12.261], [7.291, 6.694, 8.602], [4.309, 4.074, 6.898], [10.132, 9.789, 15.732], [2.65, 0.81, 13.906], [3.362, 9.729, 8.408], [4.557, 2.524, 7.21], [8.149, 4.062, 5.6], [8.451, 0.153, 7.474], [8.473, 1.536, 8.343], [9.73, 8.067, 10.301], [3.733, 0.139, 9.695], [7.405, 5.312, 7.754], [1.497, 8.356, 9.349], [3.285, 7.091, 7.974], [7.002, 2.208, 8.412], [9.685, 7.836, 5.558], [4.856, 9.651, 12.44], [9.404, 6.037, 13.823], [7.906, 6.363, 10.029], [2.51, 7.066, 12.747], [9.015, 4.462, 13.94], [9.457, 2.271, 10.918], [1.886, 2.108, 11.316], [8.17, 2.34, 11.91], [0.319, 1.765, 11.644], [4.376, 4.826, 8.333], [1.94, 6.845, 14.258], [4.538, 5.38, 12.817], [1.882, 3.561, 10.563], [0.731, 4.361, 9.702], [0.984, 4.418, 8.089], [2.531, 1.09, 10.217], [3.854, 10.277, 13.548], [9.368, 2.627, 7.583], [2.68, 2.001, 12.747], [7.318, 6.586, 5.428], [1.026, 5.926, 5.832], [5.529, 4.662, 5.972], [1.13, 9.837, 19.509], [3.742, 6.417, 21.852], [6.23, 1.17, 23.611], [3.742, 9.916, 21.854], [6.256, 2.912, 19.487], [6.272, 6.417, 21.654], [1.025, 6.413, 21.675], [2.074, 9.628, 17.503], [6.229, 4.668, 23.608], [3.43, 1.163, 23.672], [6.025, 5.81, 15.105], [8.669, 8.164, 23.674], [0.984, 4.663, 23.631], [6.229, 8.173, 23.604], [8.999, 2.91, 21.86], [6.199, 2.377, 13.913], [6.278, 9.894, 19.539], [3.881, 7.985, 18.216], [7.568, 8.217, 19.872], [0.195, 7.629, 17.596], [2.201, 1.104, 19.206], [6.271, 9.924, 21.65], [2.281, 6.414, 23.255], [9.837, 10.201, 18.356], [1.192, 6.554, 19.458], [8.818, 4.551, 18.185], [10.117, 1.161, 22.154], [6.179, 2.671, 15.941], [7.522, 9.915, 23.239], [2.616, 6.372, 17.951], [1.026, 9.915, 21.674], [2.326, 4.652, 19.78], [10.336, 4.841, 19.604], [2.281, 2.912, 23.254], [4.523, 3.791, 15.606], [10.114, 4.661, 22.157], [7.148, 3.481, 17.656], [7.522, 6.414, 23.241], [2.281, 9.914, 23.255], [8.998, 9.912, 21.858], [10.374, 8.118, 20.05], [5.296, 1.173, 20.081], [6.274, 2.913, 21.652], [1.162, 2.968, 19.421], [4.614, 10.051, 18.136], [7.556, 4.678, 19.836], [7.522, 2.911, 23.241], [3.429, 8.164, 23.671], [4.86, 4.666, 22.135], [3.711, 4.616, 18.304], [6.594, 6.48, 19.584], [1.026, 2.908, 21.672], [3.745, 2.915, 21.856], [6.923, 7.172, 16.07], [3.342, 1.266, 17.409], [4.778, 2.714, 17.97], [4.859, 8.168, 22.133], [4.862, 1.166, 22.134], [7.711, 1.134, 19.26], [0.985, 8.165, 23.632], [8.668, 4.661, 23.672], [1.904, 8.2, 15.154], [10.115, 8.164, 22.157], [4.981, 4.507, 19.943], [10.364, 1.192, 20.142], [8.136, 2.299, 15.595], [0.986, 1.166, 23.632], [8.672, 1.16, 23.673], [9.81, 2.564, 18.289], [8.999, 6.413, 21.862], [3.428, 4.665, 23.67], [2.968, 5.868, 15.06], [7.948, 6.478, 17.803], [8.694, 0.29, 13.645], [5.061, 8.146, 19.916], [8.98, 8.337, 18.494], [7.294, 1.37, 13.066], [0.896, 8.77, 16.446], [9.438, 3.385, 15.248], [4.889, 8.184, 16.405], [5.182, 6.283, 18.086], [2.304, 3.128, 17.739], [6.306, 10.422, 12.645], [5.357, 0.874, 16.168], [7.775, 8.978, 13.544], [2.77, 1.192, 15.491], [1.223, 0.037, 13.647], [9.804, 4.554, 16.477], [7.065, 9.292, 17.676], [10.266, 0.525, 14.471], [5.795, 9.722, 16.477], [4.486, 5.17, 14.552], [2.392, 8.244, 19.7], [6.815, 9.043, 15.173]]}, "structure_after_r2SCAN": {"cell_angstrom": [10.5, 10.5, 29.0], "elements": "Si Si Si O O Si O Si O O O O O Si O Si O Si O O O Si O O Si O O O O O Si Si Si O Si Si O Si O O O O Si O Si O O O O O Si Si O O O Si Si O O O Si O O Si O O O O O O O O Hf O O O Hf O O O O O O O O O O O Hf Hf O O O O Hf O Hf Hf Hf Hf Hf O O O O Hf O Hf O Hf Hf O O O O Hf O O Hf O Hf Hf Hf O O Hf Hf O Hf Hf O O O O Hf O O O O O O O O O O O O Mg Ge Ge Ge O O O O O Mg O O O O Ge Ge Ge O O", "tags": "1000001001111010101000100000111111001100000110100011111111101111011010001222122122122221111112211121212112121222112111222112211122122121112212211111111111111111111111", "positions_angstrom": [[3.974, 6.735, 12.069], [4.351, 6.326, 8.909], [2.448, 8.462, 8.06], [2.838, 4.144, 6.22], [7.627, 9.33, 5.362], [5.653, 1.527, 7.809], [5.041, 0.886, 9.142], [7.677, 0.293, 6.056], [6.146, 0.677, 6.49], [0.465, 6.082, 14.229], [7.576, 8.202, 11.85], [3.923, 6.459, 10.482], [4.89, 8.0, 12.58], [7.079, 5.138, 6.162], [9.099, 1.19, 9.771], [1.261, 4.443, 6.47], [0.759, 5.93, 10.126], [0.442, 7.311, 6.41], [4.197, 9.782, 10.943], [1.574, 8.473, 6.676], [0.241, 3.421, 5.668], [9.214, 2.897, 5.985], [8.468, 6.998, 14.657], [8.537, 1.519, 5.326], [8.112, 7.9, 5.992], [5.745, 7.101, 8.75], [7.882, 7.853, 7.613], [10.353, 6.924, 7.861], [9.837, 3.697, 10.17], [0.131, 2.146, 14.791], [0.292, 7.299, 9.398], [8.583, 7.254, 11.15], [9.087, 1.042, 18.747], [9.335, 6.304, 12.226], [7.291, 6.694, 8.602], [4.309, 4.074, 6.898], [10.033, 9.713, 15.553], [2.655, 0.764, 13.839], [3.362, 9.729, 8.408], [4.557, 2.524, 7.21], [8.149, 4.062, 5.6], [8.451, 0.153, 7.474], [8.473, 1.536, 8.343], [9.711, 8.055, 10.301], [3.729, 0.145, 9.68], [7.405, 5.312, 7.754], [1.489, 8.369, 9.344], [3.285, 7.091, 7.974], [7.002, 2.208, 8.412], [9.685, 7.836, 5.558], [4.86, 9.622, 12.391], [9.413, 5.954, 13.778], [7.921, 6.312, 10.01], [2.49, 6.996, 12.72], [8.966, 4.396, 13.875], [9.479, 2.288, 10.889], [1.896, 2.118, 11.287], [8.179, 2.363, 11.862], [0.33, 1.777, 11.631], [4.376, 4.826, 8.333], [1.924, 6.751, 14.223], [4.559, 5.356, 12.744], [1.895, 3.582, 10.563], [0.747, 4.38, 9.696], [0.984, 4.418, 8.089], [2.53, 1.109, 10.179], [3.899, 10.264, 13.533], [9.368, 2.627, 7.583], [2.692, 1.979, 12.715], [7.318, 6.586, 5.428], [1.026, 5.926, 5.832], [5.529, 4.662, 5.972], [0.935, 9.753, 19.373], [3.521, 6.331, 21.719], [6.009, 1.085, 23.478], [3.522, 9.831, 21.72], [6.05, 2.835, 19.357], [6.051, 6.332, 21.521], [0.804, 6.327, 21.542], [1.899, 9.566, 17.393], [6.008, 4.582, 23.475], [3.209, 1.077, 23.539], [6.009, 5.644, 15.1], [8.448, 8.079, 23.541], [0.763, 4.578, 23.498], [6.008, 8.088, 23.471], [8.778, 2.824, 21.726], [6.162, 2.285, 13.796], [6.079, 9.81, 19.403], [3.694, 7.892, 18.064], [7.369, 8.136, 19.775], [0.013, 7.576, 17.479], [2.011, 1.016, 19.122], [6.05, 9.838, 21.517], [2.06, 6.328, 23.122], [9.649, 10.124, 18.197], [0.987, 6.479, 19.326], [8.629, 4.467, 18.085], [9.896, 1.076, 22.021], [6.088, 2.581, 15.8], [7.301, 9.829, 23.106], [2.406, 6.288, 17.834], [0.805, 9.829, 21.54], [2.109, 4.572, 19.664], [10.124, 4.751, 19.517], [2.06, 2.827, 23.121], [4.427, 3.629, 15.39], [9.893, 4.576, 22.024], [6.996, 3.372, 17.552], [7.301, 6.329, 23.108], [2.06, 9.828, 23.122], [8.778, 9.827, 21.724], [10.162, 8.039, 19.922], [5.087, 1.089, 19.941], [6.053, 2.827, 21.518], [0.964, 2.875, 19.297], [4.431, 9.947, 18.017], [7.347, 4.597, 19.725], [7.301, 2.825, 23.107], [3.208, 8.078, 23.538], [4.64, 4.581, 22.002], [3.494, 4.541, 18.199], [6.394, 6.406, 19.465], [0.805, 2.822, 21.539], [3.524, 2.83, 21.722], [6.89, 7.101, 15.937], [3.207, 1.176, 17.346], [4.596, 2.668, 17.849], [4.638, 8.082, 22.0], [4.641, 1.081, 22.001], [7.517, 1.037, 19.131], [0.764, 8.08, 23.498], [8.447, 4.575, 23.539], [1.824, 8.112, 15.099], [9.894, 8.079, 22.024], [4.768, 4.416, 19.83], [10.148, 1.089, 20.011], [8.071, 2.251, 15.5], [0.765, 1.08, 23.498], [8.451, 1.075, 23.54], [9.619, 2.481, 18.171], [8.778, 6.328, 21.729], [3.207, 4.58, 23.536], [2.996, 5.824, 15.026], [7.787, 6.397, 17.712], [8.702, 0.271, 13.513], [4.857, 8.062, 19.783], [8.785, 8.267, 18.391], [7.292, 1.329, 12.943], [0.749, 8.693, 16.329], [9.388, 3.324, 15.185], [4.787, 8.084, 16.276], [4.962, 6.187, 17.994], [2.116, 3.027, 17.641], [6.327, 10.375, 12.514], [5.301, 0.793, 16.121], [7.821, 8.963, 13.495], [2.713, 1.123, 15.429], [1.235, -0.017, 13.554], [9.704, 4.498, 16.427], [6.908, 9.174, 17.559], [10.27, 0.492, 14.346], [5.68, 9.616, 16.321], [4.468, 5.077, 14.457], [2.192, 8.157, 19.563], [6.726, 8.961, 15.034]]}, "run_times": ["melt and quench of 2 cells with the learned potential PET-MAD, 64 runs (166 atoms): 1,960 to 6,501 s each on 4 vCPUs (AMD EPYC, Intel Xeon).", "r²SCAN relaxation, 128 runs (166 atoms): 92 to 930 s each on 16 vCPUs (AMD EPYC, Intel Xeon).", "HSE06 single point, 4 runs (166 atoms): 463 to 975 s each on 16 vCPUs (AMD EPYC, Intel Xeon)."]}